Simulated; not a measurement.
{"formula": "Ag3MnI2F6", "space_group": "C2/m", "property": "band gap", "method": {"name": "HSE06, without phonons or spin–orbit coupling", "program": "dft", "known_error": "In our tests HSE06 left no gap in two magnets that are measured to have one of about 1 eV or more."}, "notes": ["The calculation keeps the crystal's symmetry, so it could miss a gap that needs orbitals or charges to order, or atoms to pair.", "The remaining notes are on the crystal's structure and ground state.", "r²SCAN+U can choose the wrong magnetic order, or give one to a crystal that really has none."], "caution": "Some of these results are doubtful; see the notes after them.", "values": {"band_gap_eV": 0.0, "sizes_of_the_largest_moments_within_atomic_spheres_μB": {"Mn": 2.56, "I": 0.22}}, "structure": {"cell": {"a": 12.724, "b": 6.409, "c": 5.512, "beta": 91.13}, "sites": [["Ag", "2a", 0, 0, 0], ["Ag", "4f", 0.25, 0.25, 0.5], ["Mn", "2d", 0, 0.5, 0.5], ["I", "4i", 0.2055, 0, 0.889], ["F", "4i", 0.3816, 0, 0.3099], ["F", "8j", 0.0604, 0.2967, 0.3175]], "relaxed_in": "r²SCAN+U (U = 1.7 eV on Mn)", "starting_structure": "a calculated one from the Alexandria database"}, "ground_state": {"method": "r²SCAN+U", "program": "dft", "energy_above_hull_meV_per_atom": 57, "band_gap_eV": 0.0, "band_gap_with_spin_orbit_eV": 0.0, "magnetic_order": "ferromagnetic"}, "notes_on_the_results": {"notes": ["It isn't counted as a half-metal in HSE06: the minority spin has a gap of 3.04 eV, but the Fermi level lies at or beyond its lower edge.", "HSE06's run for the gap ends with other moments than the ground state's: the net moment per formula unit goes from 2.61 to 2.02 μB.", "The remaining notes are on the crystal's structure and ground state.", "The ground state's Fermi level lies about 0.6 eV below a gap of about 1.1 eV, with 1 hole between them for every 12 atoms.", "The crystal comes out as a metal with its U, which suits insulators: a U favours moments, and an order of charges or orbitals that would open a gap can be missed."]}, "run_times": {"this_property": ["HSE06 single point with band energies, 2 runs (12 atoms, 90 k-points, bands at 12 k-points, spin-polarised): 1.9 to 2.7 min each on 16 vCPUs (Intel Xeon).", "PBEsol+U single point, 6 runs (12 atoms, 18 k-points, spin-polarised): 12 to 17 s each on 4 vCPUs (Intel Xeon), summing to 91 s.", "PBEsol+U search for the lowest filling of the orbitals (12 atoms, 18 k-points, spin-polarised, light settings): 16 s on 4 vCPUs (Intel Xeon).", "Together these used 80 vCPU-minutes."]}}